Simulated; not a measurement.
{"formula": "RbTmSnCl6", "space_group": "P312", "property": "effective masses", "method": {"name": "r²SCAN+rVV10 without spin–orbit coupling or phonons, as the bare bands' conductivity masses, averaged over each edge's carriers at 300 K", "program": "Our DFT code and BoltzTraP2 26.3.1"}, "notes": ["A carrier's mass is the harmonic mean over directions.", "The distance to the next band is the least at one k-point, among the states within 0.1 eV of the edge.", "A density-of-states mass gives the effective density of states at 300 K, and can lie under the conductivity mass where a band isn't parabolic.", "Spin–orbit coupling on its heavy atoms can change the masses markedly.", "Real 4f levels, which are left out, can lie within the gap, and then take the place of a band edge.", "Coordinates of k are in the reciprocal axes of the conventional cell.", "The remaining notes are on the crystal's structure and ground state.", "Tm is calculated as trivalent, with its 4f electrons held in the core, so their moment and levels are left out. Its PAW file is pslibrary's, regenerated with an added f projector that was set by agreement with VASP.", "Tm's empty 4f level may really lie below the conduction band, and narrow the gap.", "The gap in r²SCAN+rVV10 is usually too narrow, unless a real 4f level lies inside it.", "With spin–orbit coupling a gap in r²SCAN+rVV10 is usually too narrow, so it needn't be nearer the real one than the gap without.", "The ground state's values with spin–orbit coupling are our DFT code's without it, plus the changes that VASP finds in r²SCAN, since our DFT code can't add it with our PAW files that hold 4f electrons in the core."], "caution": "Some of these results are doubtful; see the notes after them.", "structure": {"cell": {"a": 7.161, "c": 6.652}, "sites": [["Rb", "1a", 0, 0, 0], ["Tm", "1d", "1/3", "2/3", 0.5], ["Sn", "1f", "2/3", "1/3", 0.5], ["Cl", "6l", 0.0245, 0.3851, 0.2741]], "relaxed_in": "r²SCAN+rVV10", "starting_structure": "a calculated one from the Alexandria database"}, "values": {"electron_mass_mₑ": 2.7, "electron_masses_by_direction_mₑ": {"in the ab plane": 2.4, "along c": 3.3}, "electron_density_of_states_mass_mₑ": 2.4, "effective_density_of_conduction_states_at_300_K_per_cm3": 9.2e+19, "conduction_bottom_at": "A", "distance_to_the_next_conduction_band_eV": 0.32, "hole_mass_mₑ": 7.7, "hole_masses_by_direction_mₑ": {"in the ab plane": 7.0, "along c": 9.7}, "hole_density_of_states_mass_mₑ": 8.0, "effective_density_of_valence_states_at_300_K_per_cm3": 5.7e+20, "valence_top_at": "near k = (0.67, −0.33, 0.24)", "distance_to_the_next_valence_band_eV": 1.45}, "ground_state": {"method": "r²SCAN+rVV10", "program": "our DFT code", "energy_above_hull_meV_per_atom": 46, "magnetic_order_without_4f_moments": "none"}, "notes_on_the_results": {"notes": ["The remaining notes are on the crystal's structure and ground state.", "The ground state's band edges weren't searched for again with spin–orbit coupling, so its gap with that may be too wide."], "on_the_method": {"known_error": "We have no test on bands as narrow as its holes', whose masses depend strongly on the functional, and whose real carriers often hop as small polarons."}}, "run_times": {"this_property": ["Our DFT code, r²SCAN+rVV10 single point with band energies, 2 runs (9 atoms, 4×4×4 k-mesh): 11 s (bands at 1 k-point) and 15 s (bands at 37 k-points) on 4 vCPUs (Intel Xeon).", "Our DFT code, r²SCAN+rVV10 single point with band energies, 3 runs (9 atoms, 4×4×4 k-mesh): from 12 s (bands at 148 k-points) to 23 s (bands at 320 k-points) on 16 vCPUs (Intel Xeon), summing to 56 s.", "BoltzTraP2, band interpolation and Boltzmann transport (9 atoms, 4 bands, 145 irreducible k-points): 4 s on 4 vCPUs (Intel Xeon).", "Together these used 17 vCPU-minutes."]}}